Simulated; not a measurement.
{"step": "CHOH* → CH* + OH*", "face": "ScSi(010)", "about": "Part of a network of reactions for the thermal atomic layer deposition of ScSi on itself. The slab was cut from the crystal at rev-vdW-DF2's lattice (a = 3.975, b = 9.870, c = 3.658 Å), and is 7.6 Å thick, with its lowest 50% of atoms held and Sc and Si outermost. In rev-vdW-DF2 it had the lowest surface energy of 26 endings of 9 low-index faces that aren't polar, each in its smallest cell, at chemical potentials midway between those of the film's equilibria with its two neighbouring solids. In rev-vdW-DF2's tests of this slab with Cl, CO and an adatom, a finer k-mesh than the energies' moved an energy of adsorption by up to 0.01 eV (0.6%), a wider cell (where the site was the same) by 0.007 eV (0.3%), and more held layers by 0.02 eV (1.1%), where the percentages are of those energies' mean size. Its low work function can bring the program's warning of density in the vacuum, but 7.5 Å more vacuum moved the energies of HN(CH₃)₂, CH₃ and Br by at most 0.001 eV (0.1% of their binding).", "method": "Plane-wave PAW DFT in our DFT code. rev-vdW-DF2 made the structures and vibrations, from starts that learned potentials proposed, and r²SCAN+rVV10, optB88-vdW and RPBE are single points on those structures. optB88-vdW is close kin to rev-vdW-DF2, so their agreement shows little, and RPBE has no dispersion, so it binds large fragments too weakly. A star marks what is adsorbed. Each fragment is alone in its cell on a clean face, where a film that grows is crowded and rough. Energies are electronic, with no zero-point energy unless they say so. The slab is Sc32Si32, with its lowest 32 atoms held, in a cell of 1.16 nm² by 25 Å, with a dipole correction. Its k-mesh is 2×2 shifted for structures and 3×3 for energies, which are extrapolated from a Gaussian smearing of 0.2 eV. Each energy had a search for lower electronic states. rev-vdW-DF2's also tested for a magnet, and the other methods have spin only where it found one. Wavenumbers are with the slab held still, so by the reduced mass the stretch of a bond to one of its atoms is too low, by up to about half where that atom is much the lighter. Reactants and products are each at their lowest found, and apart, from runs that aren't among those timed here. Atoms count as bonded within 1.22 times the sum of their covalent radii plus 0.1 Å, and hollows of different stacking aren't told apart.", "search": "The learned potential PET-MAD began 18 scans and 40 guesses with the bonds half made, and refined the lowest, which it also tried at 24 other places. Another learned potential climbed from 32 copies of the lowest tops. DFT tried 3 of the lowest paths, and a lower one may exist. Moves between sites and conformers are taken to be faster than the step. One calculator jumped between all these structures, which is the likely cause of any warning on its trajectory's energy.", "known_errors": ["Against 15 barriers of small molecules on Ru, Rh, Ir and NiAl, derived from measurements (three are those of functionals that match molecular beams, one of them RPBE), the mean absolute error was 0.41 eV (46% of the mean size) in rev-vdW-DF2, 0.50 (55%) in r²SCAN+rVV10, 0.35 (39%) in optB88-vdW and 0.16 (18%) in RPBE. On average rev-vdW-DF2 put the 7 from the gas 0.56 eV (77%) too low, the 5 splittings on the surface 0.29 eV (31%) too low and the 3 recombinations 0.28 eV (22%) too high. In rev-vdW-DF2, 29 differences between them of over 0.2 eV (0.87 on average) were 58% off, and 86% had the right sign. So rev-vdW-DF2 missed our pass mark (0.2 eV and 25%, with differences under 50% off and 85% right in sign). RPBE met it. Trends between faces are barely tested. No measured case had a halogen, a precursor or a large ligand, or was on Mo or a silicide.", "A random 162 steps were searched again on PET-MAD alone, about three times as hard and from another seed. In rev-vdW-DF2 its top was over 0.1 eV lower (about 14% of a typical barrier) in 24, and that much higher in 11. Only 10 of the lower ones were converged saddles that lead to the products, and those were at most 0.5 eV lower.", "As a test of the program alone, VASP made r²SCAN+rVV10 single points on the same structures for 1099 steps of smaller fragments without spin. Its barriers differed from our DFT code's by a mean 0.004 eV (0.6% of their mean size), and by at most 0.03."], "outcome": "The top is a saddle that was converged on DFT's forces, with a negative curvature along its mode. DFT relaxations from its two sides gave the structures before and after it. Those could stop at 0.05 eV/Å, so either may be a shelf and no true minimum.", "top_above_the_reactants_eV": {"rev-vdW-DF2": 0.12, "r²SCAN+rVV10": 0.13, "optB88-vdW": 0.09, "RPBE": 0.1, "range": "0.04 eV, 36% of their mean size (0.04 eV without RPBE)"}, "reaction_energy_eV": {"rev-vdW-DF2": -2.11, "r²SCAN+rVV10": -2.28, "optB88-vdW": -2.2, "RPBE": -2.14, "range": "0.17 eV, 8% of their mean size (0.17 eV without RPBE)", "signs": "agree"}, "rates": {"about": "By transition-state theory, at kT/h over the highest in free energy of the top and the two sides, with no tunnelling, diffusion or count of equivalent paths. Where two fragments meet, a constant is per site, and is to be multiplied by both coverages. The adsorbate's atoms vibrate harmonically on a rigid slab, with imaginary modes and those under 50 cm⁻¹ raised to that, which understates the entropy of what is loosely bound.", "°C": [200, 300, 400], "forward": {"rev-vdW-DF2_zero_point_change_to_the_top_eV": -0.05, "rev-vdW-DF2_prefactor_over_the_top_at_300_°C_per_s": "9.2e+12", "log10_rate_constant_per_s": {"rev-vdW-DF2": [12.2, 12.4, 12.5], "r²SCAN+rVV10": [12.1, 12.3, 12.5], "optB88-vdW": [12.5, 12.6, 12.7], "RPBE": [12.4, 12.5, 12.7], "range": [0.4, 0.3, 0.2], "range_without_RPBE": [0.4, 0.3, 0.2]}}, "backward": {"rev-vdW-DF2_zero_point_change_to_the_top_eV": 0.02, "rev-vdW-DF2_prefactor_over_the_top_at_300_°C_per_s": "6.2e+12", "log10_rate_constant_per_s": {"rev-vdW-DF2": [-11.2, -7.0, -4.1], "r²SCAN+rVV10": [-13.1, -8.6, -5.4], "optB88-vdW": [-11.8, -7.5, -4.5], "RPBE": [-11.3, -7.1, -4.1], "range": [1.9, 1.6, 1.3], "range_without_RPBE": [1.9, 1.6, 1.3]}}}, "in_rev-vdW-DF2": {"apart": {"CHOH*": "C to 2 Sc and 1 Si; O to 1 Sc", "CH*": "C to 2 Sc and 1 Si", "OH*": "O to 2 Sc"}, "along_the_path": {"before": {"eV_against_the_top_on_the_structures_mesh": -0.11, "parting_C1–O3_Å": 1.52, "bonded": "C to 2 Sc and 1 Si; O to 1 Sc"}, "top": {"eV_against_the_top_on_the_structures_mesh": 0.0, "parting_C1–O3_Å": 1.81, "bonded": "C to 2 Sc and 1 Si; O to 1 Sc"}, "after": {"eV_against_the_top_on_the_structures_mesh": -1.98, "parting_C1–O3_Å": 3.62, "bonded": "C to 2 Sc and 1 Si; O to 1 Sc"}}, "at_the_top": {"bonds_to_the_slab_Å": {"C1–Si(s)": [2.0], "C1–Sc(s)": [2.28, 2.51], "O3–Sc(s)": [2.08]}, "own_bonds_Å": {"C1–H2": 1.1, "O3–H4": 0.98}, "bader_charge_e": -1.43, "bader_charges_e": {"C1": -0.93, "H2": 0.01, "O3": -1.05, "H4": 0.53}, "work_function_eV": {"clean": 2.93, "with_it": 3.26}, "d_band_centre_of_the_bonded_atoms_when_clean_eV": 1.38, "largest_move_of_a_slab_atom_Å": 0.17, "wavenumbers_cm-1": "403i 119 196 323 388 433 509 708 808 1078 2983 3593", "structure_Å": "C1 0.00 0.00 1.31; H2 0.64 0.43 2.09; O3 0.13 -1.65 2.03; H4 -0.81 -1.91 2.06; Si(s) 0.82 0.62 -0.42; Sc(s) -1.86 0.57 0.11; Sc(s) 0.94 -2.03 0.15"}}, "run_times": ["a search for a fragment's poses with the learned potential PET-MAD (68 atoms): 228 s on 16 vCPUs (Intel Xeon).", "a search for a step's saddles with the learned potential PET-MAD (68 atoms): 615 s on 16 vCPUs (Intel Xeon).", "rev-vdW-DF2 search for a saddle and its ends in our DFT code, with the learned potential PET-MAD choosing the steps (68 atoms): 458 s on 16 vCPUs (AMD EPYC).", "rev-vdW-DF2 relaxation of a slab in our DFT code (64 atoms): 66 s on 16 vCPUs (Intel Xeon).", "rev-vdW-DF2 single point on a slab in our DFT code, with a search for lower electronic states, 3 runs (64 to 68 atoms): 26 to 422 s each on 16 vCPUs (AMD EPYC, Intel Xeon).", "r²SCAN+rVV10 single point on a slab in our DFT code, with a search for lower electronic states, 2 runs (64 to 68 atoms): 99 to 471 s each on 16 vCPUs (AMD EPYC, Intel Xeon).", "optB88-vdW single point on a slab in our DFT code, with a search for lower electronic states, 2 runs (64 to 68 atoms): 34 to 147 s each on 16 vCPUs (AMD EPYC, Intel Xeon).", "RPBE single point on a slab in our DFT code, with a search for lower electronic states, 2 runs (64 to 68 atoms): 48 s each on 16 vCPUs (Intel Xeon).", "searches for saddles and their ends with a learned potential, and not DFT (68 atoms): 33 s on one shared H100.", "rev-vdW-DF2 force constants of an adsorbate by finite differences in our DFT code (68 atoms): 931 s on 16 vCPUs (Intel Xeon)."]}